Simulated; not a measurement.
{"formula": "Ba3VO5", "space_group": "P4/ncc", "property": "infrared spectrum", "method": {"name": "r²SCAN+U (U = 1 eV on V), from the harmonic vibrations at Γ and the Born charges, with those charges from Berry phases, and with the electronic permittivity in HSE06", "program": "dft", "known_error": "In our tests of r²SCAN on 200 measured infrared and Raman lines of 41 crystals, half of the frequencies were within 1.6% and nine in ten within 7%, soft ones worst, but no intensity was compared with a measurement; none of those tests was on a magnet."}, "notes": ["In our tests HSE06's electronic permittivity was 5% below the measured one in MnO, and 7 to 25% below PBEsol+U's in four oxides.", "By symmetry, the optical modes are 6A1g + 6B1g + 5B2g + 15Eg, seen in Raman spectra alone; 7A2u + 14Eu, seen in infrared spectra alone; and 7A1u + 7A2g + 5B1u + 4B2u, seen in neither.", "Only a few kinds of bond are examined in naming a mode's motion, so it may also stretch others.", "The lines are at their harmonic, transverse frequencies, and a negative one is imaginary. Stability away from Γ wasn't calculated. Intensities are areas, averaged over directions and for a mole of the formula as it's written. A relative one has the largest as 100, and is null where symmetry forbids the line. Brackets give the direction of the field that is absorbed. Only the main shares of the kinetic energy are given.", "The remaining notes are on the crystal's structure and ground state.", "r²SCAN+U can choose the wrong magnetic order, or give one to a crystal that really has none.", "A U can give moments to a compound with one d electron that really has none, as it does the metal SrVO₃, and VO₂, whose ions really pair."], "caution": "Some of these results are doubtful; see the notes after them.", "values": {"infrared_active_lines": 21, "strongest_line_cm-1": null, "as_calculated_for_the_unstable_structure": {"strongest_line_cm-1": 642, "its_intensity_km_per_mol": 1969, "total_intensity_km_per_mol": 6941, "highest_polar_longitudinal_frequency_cm-1": 816, "lines": [{"frequency_cm-1": -41, "symmetry": "A1u", "relative_intensity": null, "raman_active": false, "kinetic_energy": "O 63%, Ba 37%"}, {"frequency_cm-1": 51, "symmetry": "A2g", "relative_intensity": null, "raman_active": false, "kinetic_energy": "Ba 94%"}, {"frequency_cm-1": 52, "symmetry": "Eg", "relative_intensity": null, "raman_active": true, "kinetic_energy": "Ba 90%"}, {"frequency_cm-1": 55, "symmetry": "Eu (⊥ c)", "relative_intensity": 0, "raman_active": false, "kinetic_energy": "Ba 76%, O 18%"}, {"frequency_cm-1": 57, "symmetry": "Eg", "relative_intensity": null, "raman_active": true, "kinetic_energy": "Ba 89%"}, {"frequency_cm-1": 63, "symmetry": "B1g", "relative_intensity": null, "raman_active": true, "kinetic_energy": "Ba 100%"}, {"frequency_cm-1": 63, "symmetry": "B1u", "relative_intensity": null, "raman_active": false, "kinetic_energy": "Ba 100%"}, {"frequency_cm-1": 67, "symmetry": "Eg", "relative_intensity": null, "raman_active": true, "kinetic_energy": "Ba 97%"}, {"frequency_cm-1": 68, "symmetry": "A1g", "relative_intensity": null, "raman_active": true, "kinetic_energy": "Ba 67%, O 33%"}, {"frequency_cm-1": 71, "symmetry": "Eu (⊥ c)", "relative_intensity": 2, "raman_active": false, "kinetic_energy": "Ba 83%, O 17%"}, {"frequency_cm-1": 77, "symmetry": "B1g", "relative_intensity": null, "raman_active": true, "kinetic_energy": "O 52%, Ba 48%"}, {"frequency_cm-1": 82, "symmetry": "Eg", "relative_intensity": null, "raman_active": true, "kinetic_energy": "Ba 78%, V 15%"}, {"frequency_cm-1": 88, "symmetry": "B2g", "relative_intensity": null, "raman_active": true, "kinetic_energy": "O 96%", "motion": "bends VO₄ groups"}, {"frequency_cm-1": 93, "symmetry": "B1u", "relative_intensity": null, "raman_active": false, "kinetic_energy": "Ba 93%"}, {"frequency_cm-1": 94, "symmetry": "Eu (⊥ c)", "relative_intensity": 7, "raman_active": false, "kinetic_energy": "Ba 79%, O 19%"}, {"frequency_cm-1": 98, "symmetry": "A2u (∥ c)", "relative_intensity": 8, "raman_active": false, "kinetic_energy": "Ba 57%, O 41%"}, {"frequency_cm-1": 102, "symmetry": "A1g", "relative_intensity": null, "raman_active": true, "kinetic_energy": "Ba 98%"}, {"frequency_cm-1": 106, "symmetry": "A1u", "relative_intensity": null, "raman_active": false, "kinetic_energy": "Ba 87%"}, {"frequency_cm-1": 106, "symmetry": "Eu (⊥ c)", "relative_intensity": 3, "raman_active": false, "kinetic_energy": "O 63%, Ba 33%"}, {"frequency_cm-1": 108, "symmetry": "A2u (∥ c)", "relative_intensity": 2, "raman_active": false, "kinetic_energy": "Ba 69%, O 25%"}, {"frequency_cm-1": 110, "symmetry": "B1g", "relative_intensity": null, "raman_active": true, "kinetic_energy": "Ba 52%, O 48%"}, {"frequency_cm-1": 113, "symmetry": "Eg", "relative_intensity": null, "raman_active": true, "kinetic_energy": "Ba 57%, O 33%"}, {"frequency_cm-1": 115, "symmetry": "A2g", "relative_intensity": null, "raman_active": false, "kinetic_energy": "Ba 54%, O 46%"}, {"frequency_cm-1": 115, "symmetry": "Eu (⊥ c)", "relative_intensity": 14, "raman_active": false, "kinetic_energy": "Ba 69%, O 19%"}, {"frequency_cm-1": 119, "symmetry": "A1u", "relative_intensity": null, "raman_active": false, "kinetic_energy": "Ba 69%, O 28%"}, {"frequency_cm-1": 122, "symmetry": "A2g", "relative_intensity": null, "raman_active": false, "kinetic_energy": "Ba 81%, O 19%"}, {"frequency_cm-1": 124, "symmetry": "Eu (⊥ c)", "relative_intensity": 0, "raman_active": false, "kinetic_energy": "O 74%, Ba 26%", "motion": "turns VO₄ groups"}, {"frequency_cm-1": 124, "symmetry": "Eg", "relative_intensity": null, "raman_active": true, "kinetic_energy": "O 66%, Ba 24%"}, {"frequency_cm-1": 125, "symmetry": "B2g", "relative_intensity": null, "raman_active": true, "kinetic_energy": "Ba 67%, O 18%, V 15%"}, {"frequency_cm-1": 129, "symmetry": "A1g", "relative_intensity": null, "raman_active": true, "kinetic_energy": "O 66%, Ba 34%"}, {"frequency_cm-1": 132, "symmetry": "Eu (⊥ c)", "relative_intensity": 43, "raman_active": false, "kinetic_energy": "Ba 47%, O 43%"}, {"frequency_cm-1": 133, "symmetry": "Eg", "relative_intensity": null, "raman_active": true, "kinetic_energy": "O 47%, Ba 45%"}, {"frequency_cm-1": 137, "symmetry": "Eu (⊥ c)", "relative_intensity": 5, "raman_active": false, "kinetic_energy": "O 73%, V 23%", "motion": "shifts VO₄ groups"}, {"frequency_cm-1": 137, "symmetry": "B2u", "relative_intensity": null, "raman_active": false, "kinetic_energy": "O 94%", "motion": "turns VO₄ groups"}, {"frequency_cm-1": 142, "symmetry": "B1u", "relative_intensity": null, "raman_active": false, "kinetic_energy": "O 93%", "motion": "turns VO₄ groups"}, {"frequency_cm-1": 155, "symmetry": "B2u", "relative_intensity": null, "raman_active": false, "kinetic_energy": "Ba 93%"}, {"frequency_cm-1": 163, "symmetry": "A2u (∥ c)", "relative_intensity": 9, "raman_active": false, "kinetic_energy": "O 48%, Ba 38%"}, {"frequency_cm-1": 167, "symmetry": "Eg", "relative_intensity": null, "raman_active": true, "kinetic_energy": "O 73%, V 26%"}, {"frequency_cm-1": 168, "symmetry": "Eg", "relative_intensity": null, "raman_active": true, "kinetic_energy": "O 75%, V 18%", "motion": "turns VO₄ groups"}, {"frequency_cm-1": 177, "symmetry": "A2u (∥ c)", "relative_intensity": 21, "raman_active": false, "kinetic_energy": "Ba 51%, O 47%"}, {"frequency_cm-1": 181, "symmetry": "B1g", "relative_intensity": null, "raman_active": true, "kinetic_energy": "O 58%, V 42%", "motion": "shifts VO₄ groups"}, {"frequency_cm-1": 185, "symmetry": "A2g", "relative_intensity": null, "raman_active": false, "kinetic_energy": "Ba 61%, O 39%"}, {"frequency_cm-1": 191, "symmetry": "B2g", "relative_intensity": null, "raman_active": true, "kinetic_energy": "O 45%, Ba 28%, V 26%", "motion": "shifts VO₄ groups"}, {"frequency_cm-1": 214, "symmetry": "A1u", "relative_intensity": null, "raman_active": false, "kinetic_energy": "O 51%, V 45%", "motion": "shifts VO₄ groups"}, {"frequency_cm-1": 227, "symmetry": "Eg", "relative_intensity": null, "raman_active": true, "kinetic_energy": "O 97%"}, {"frequency_cm-1": 228, "symmetry": "Eu (⊥ c)", "relative_intensity": 42, "raman_active": false, "kinetic_energy": "O 93%"}, {"frequency_cm-1": 233, "symmetry": "A2u (∥ c)", "relative_intensity": 8, "raman_active": false, "kinetic_energy": "O 90%"}, {"frequency_cm-1": 236, "symmetry": "A1g", "relative_intensity": null, "raman_active": true, "kinetic_energy": "O 99%"}, {"frequency_cm-1": 262, "symmetry": "Eu (⊥ c)", "relative_intensity": 8, "raman_active": false, "kinetic_energy": "O 69%, V 29%", "motion": "bends VO₄ groups"}, {"frequency_cm-1": 274, "symmetry": "A2g", "relative_intensity": null, "raman_active": false, "kinetic_energy": "O 94%"}, {"frequency_cm-1": 280, "symmetry": "Eu (⊥ c)", "relative_intensity": 0, "raman_active": false, "kinetic_energy": "O 61%, V 37%", "motion": "bends VO₄ groups"}, {"frequency_cm-1": 290, "symmetry": "Eg", "relative_intensity": null, "raman_active": true, "kinetic_energy": "O 69%, V 29%", "motion": "bends VO₄ groups"}, {"frequency_cm-1": 292, "symmetry": "B1u", "relative_intensity": null, "raman_active": false, "kinetic_energy": "O 100%", "motion": "bends VO₄ groups"}, {"frequency_cm-1": 300, "symmetry": "Eg", "relative_intensity": null, "raman_active": true, "kinetic_energy": "O 71%, V 24%", "motion": "bends VO₄ groups"}, {"frequency_cm-1": 307, "symmetry": "B2u", "relative_intensity": null, "raman_active": false, "kinetic_energy": "O 99%", "motion": "bends VO₄ groups"}, {"frequency_cm-1": 310, "symmetry": "A1u", "relative_intensity": null, "raman_active": false, "kinetic_energy": "O 98%"}, {"frequency_cm-1": 337, "symmetry": "Eg", "relative_intensity": null, "raman_active": true, "kinetic_energy": "O 99%"}, {"frequency_cm-1": 345, "symmetry": "Eu (⊥ c)", "relative_intensity": 5, "raman_active": false, "kinetic_energy": "O 83%, V 16%"}, {"frequency_cm-1": 346, "symmetry": "A1u", "relative_intensity": null, "raman_active": false, "kinetic_energy": "O 81%, V 19%", "motion": "bends VO₄ groups"}, {"frequency_cm-1": 349, "symmetry": "A2u (∥ c)", "relative_intensity": 0, "raman_active": false, "kinetic_energy": "O 72%, V 26%", "motion": "bends VO₄ groups"}, {"frequency_cm-1": 360, "symmetry": "A1g", "relative_intensity": null, "raman_active": true, "kinetic_energy": "O 100%", "motion": "bends VO₄ groups"}, {"frequency_cm-1": 366, "symmetry": "B1g", "relative_intensity": null, "raman_active": true, "kinetic_energy": "O 79%, V 20%", "motion": "bends VO₄ groups"}, {"frequency_cm-1": 378, "symmetry": "A2g", "relative_intensity": null, "raman_active": false, "kinetic_energy": "O 96%", "motion": "bends VO₄ groups"}, {"frequency_cm-1": 393, "symmetry": "B2g", "relative_intensity": null, "raman_active": true, "kinetic_energy": "O 78%, V 21%", "motion": "bends VO₄ groups"}, {"frequency_cm-1": 612, "symmetry": "Eu (⊥ c)", "relative_intensity": 8, "raman_active": false, "kinetic_energy": "O 75%, V 25%", "motion": "stretches V–O antisymmetrically"}, {"frequency_cm-1": 630, "symmetry": "Eg", "relative_intensity": null, "raman_active": true, "kinetic_energy": "O 72%, V 28%", "motion": "stretches V–O antisymmetrically"}, {"frequency_cm-1": 642, "symmetry": "Eu (⊥ c)", "relative_intensity": 100, "raman_active": false, "kinetic_energy": "O 79%, V 21%", "motion": "stretches V–O antisymmetrically"}, {"frequency_cm-1": 662, "symmetry": "Eg", "relative_intensity": null, "raman_active": true, "kinetic_energy": "O 74%, V 25%", "motion": "stretches V–O antisymmetrically"}, {"frequency_cm-1": 737, "symmetry": "A2u (∥ c)", "relative_intensity": 65, "raman_active": false, "kinetic_energy": "O 62%, V 38%", "motion": "stretches V–O antisymmetrically"}, {"frequency_cm-1": 740, "symmetry": "B2g", "relative_intensity": null, "raman_active": true, "kinetic_energy": "O 63%, V 37%", "motion": "stretches V–O antisymmetrically"}, {"frequency_cm-1": 740, "symmetry": "B1g", "relative_intensity": null, "raman_active": true, "kinetic_energy": "O 63%, V 37%", "motion": "stretches V–O antisymmetrically"}, {"frequency_cm-1": 760, "symmetry": "A1g", "relative_intensity": null, "raman_active": true, "kinetic_energy": "O 100%", "motion": "stretches V–O symmetrically"}, {"frequency_cm-1": 760, "symmetry": "B1u", "relative_intensity": null, "raman_active": false, "kinetic_energy": "O 100%", "motion": "stretches V–O symmetrically"}, {"frequency_cm-1": 762, "symmetry": "A2g", "relative_intensity": null, "raman_active": false, "kinetic_energy": "O 100%", "motion": "stretches V–O symmetrically"}, {"frequency_cm-1": 768, "symmetry": "B2u", "relative_intensity": null, "raman_active": false, "kinetic_energy": "O 100%", "motion": "stretches V–O symmetrically"}, {"frequency_cm-1": 813, "symmetry": "A1u", "relative_intensity": null, "raman_active": false, "kinetic_energy": "O 67%, V 33%", "motion": "stretches V–O antisymmetrically"}]}}, "structure": {"origin_choice": 2, "cell": {"a": 7.287, "c": 11.93}, "sites": [["Ba", "4c", 0.25, 0.25, -0.0037], ["Ba", "8f", 0.0685, 0.9315, 0.25], ["V", "4b", 0.75, 0.25, 0], ["O", "4c", 0.25, 0.25, 0.2778], ["O", "16g", 0.0992, 0.6327, 0.4056]], "relaxed_in": "r²SCAN+U (U = 1 eV on V)", "starting_structure": "a guess, made by putting other elements into another crystal's structure, and relaxing or resizing it with learned potentials"}, "ground_state": {"method": "r²SCAN+U", "program": "dft", "energy_above_hull_meV_per_atom": 0, "magnetic_order": "antiferromagnetic", "kind_of_order_is_decided_in_this_method": false}, "notes_on_the_results": {"notes": ["No line or strength counts as a value, since the structure is unstable.", "The Born charges, as means over directions and each element's atoms, are 2.77 for Ba, 3.50 for V and −2.36 for O. A line's dipole needn't follow from the mean Born charges, since their principal values run from −3.57 to −1.54 for O.", "An imaginary frequency means that in r²SCAN+U the crystal would distort along that vibration. Moving the atoms along the vibration at 41i cm⁻¹ would lower the space group to P42_12.", "The remaining notes are on the crystal's structure and ground state.", "The magnetic order is undecided, since the lowest states are too close to rank with confidence.", "The gap depends on the order: in r²SCAN+U and on the same k-points, another state, with a net moment of 0.5 μB per formula unit, has a gap that is 0.08 eV narrower."]}, "run_times": {"this_property": ["r²SCAN+U finite-difference Γ-point phonons with their ground state (36 atoms, 36 k-points, spin-polarised): 19 min on 16 vCPUs (AMD EPYC).", "r²SCAN+U single point with Berry-phase polarisation, 19 runs (36 atoms, 100 k-points, spin-polarised): 42 s to 3.0 min each on 16 vCPUs (AMD EPYC), summing to 41 min.", "HSE06 single point (36 atoms, 18 k-points, spin-polarised): 10 min on 16 vCPUs (AMD EPYC).", "HSE06 DFPT permittivity and Born charges with their ground state (36 atoms, 18 k-points, further k-points of its own for the field's response, spin-polarised): 15 min on 32 vCPUs (AMD EPYC).", "Together these used 27 vCPU-hours."]}}